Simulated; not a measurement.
{"formula": "Ba2FeV2O9", "space_group": "P2_1/m", "property": "orbital make-up of the electronic states", "method": {"name": "r²SCAN+U (U = 2.5 eV on Fe and 1 eV on V), with Löwdin's projections of the states", "program": "our DFT code", "known_error": "In our tests on eleven compounds of Cr to Ni, VASP's U, which acts on other orbitals than our DFT code's, gave the d states 1 to 9 points more of the valence edge, in one made the lowest empty state another band's, and moved the d states' centre up by up to 0.4 eV and the anion's p down by up to 0.6 in the five where those were compared, while another choice of orbitals often changes a share by 10 to 60% of itself."}, "notes": ["Our DFT code projects the states on free atoms' orbitals, made orthogonal by Löwdin's method, and our own script averages over energy, so counts and shares are approximate.", "A shell's centre is the mean energy of the middle 80% of its filled states, over all its element's atoms, and its marks are the means around their 10% and 90% points. Its count includes its share of the bonds, so a formally empty shell has one too.", "What a shell has below the lowest energy that is counted, as in the 2s bands of N, O and F, is left out, so its count can be short.", "Energies are from the valence-band top, and states are counted down to −12 eV, or −17 for Ba 5p. A shell may have gaps between its marks, so its centre is a mean and needn't be a level. Weight in a distant band can pull a mark far out, and the centre too.", "The U lowers the filled states of the shell that it acts on and raises the empty ones, so these figures depend on its size.", "The shares of the highest filled and the lowest empty state are means over any states that are degenerate with them. Those within 0.3 eV can differ, since a flatter band nearby can outweigh that state.", "The rest of the states lies in shells that aren't named, such as most elements' outer s, or in no orbital, as between the atoms. Most metals' empty p shells aren't projected on, so their neighbours' counts and shares take in part of that weight.", "The empty d shell of Ba is projected on for the shares, and not for the counts.", "The d shell of Ba is wide enough to take in part of the neighbours' states, so its weight in the filled states can be too high.", "These states are calculated without spin–orbit coupling, which would split Ba 5p.", "The remaining notes are on the crystal's structure and ground state.", "In our tests on oxides, the gap in r²SCAN with a U missed measured ones by 0.5 eV on average, and was about as often too wide as too narrow.", "r²SCAN+U can choose the wrong magnetic order, or give one to a crystal that really has none."], "caution": "The crystal's structure or ground state is in some doubt; see the notes after the results.", "values": {"filled_shells": {"Ba 5p": {"electrons_per_atom": 5.9, "centre_eV": -10.09, "lower_mark_eV": -10.3, "upper_mark_eV": -9.1}, "Fe 3d": {"electrons_per_atom": 5.6, "centre_eV": -5.77, "lower_mark_eV": -7.2, "upper_mark_eV": -2.3}, "V 3d": {"electrons_per_atom": 3.0, "centre_eV": -2.93, "lower_mark_eV": -4.0, "upper_mark_eV": -2.0}, "O 2p": {"electrons_per_atom": 4.9, "centre_eV": -2.09, "lower_mark_eV": -4.2, "upper_mark_eV": -0.6}}, "shares_within_0.3_eV_of_the_valence_band_top_percent": {"O 2p": 89, "Fe 3d": 6, "Ba 5d": 1, "V 3d": 1, "the rest": 2}, "shares_within_0.3_eV_of_the_conduction_band_bottom_percent": {"O 2p": 63, "Fe 3d": 26, "V 3d": 4, "Ba 5d": 1, "the rest": 5}, "shares_of_the_highest_filled_state_percent": {"O 2p": 82, "Fe 3d": 15, "V 3d": 1, "Ba 5d": 1, "the rest": 2}, "shares_of_the_lowest_empty_state_percent": {"O 2p": 62, "Fe 3d": 26, "V 3d": 5, "Ba 5d": 1, "the rest": 5}, "other_spins_edge_below_the_valence_band_top_eV": 0.2, "other_spins_edge_above_the_conduction_band_bottom_eV": 1.03, "top_and_bottom_have_opposite_spins": false}, "structure": {"cell": {"a": 8.451, "b": 5.824, "c": 9.323, "beta": 114.34}, "sites": [["Ba", "2e", 0.293, 0.25, 0.4064], ["Ba", "2e", 0.7005, 0.25, 0.2299], ["Fe", "2a", 0, 0, 0], ["V", "2e", 0.5795, 0.25, 0.8054], ["V", "2e", 0.99, 0.25, 0.6851], ["O", "2e", 0.1241, 0.25, 0.5953], ["O", "2e", 0.1433, 0.25, 0.0676], ["O", "2e", 0.4793, 0.25, 0.9261], ["O", "2e", 0.7843, 0.25, 0.5511], ["O", "2e", 0.8125, 0.25, 0.918], ["O", "4f", 0.0252, 0.4995, 0.8008], ["O", "4f", 0.4889, 0.5177, 0.3134]], "relaxed_in": "r²SCAN+U (U = 2.5 eV on Fe and 1 eV on V)", "starting_structure": "a calculated one from the Alexandria database"}, "ground_state": {"method": "r²SCAN+U", "program": "our DFT code", "energy_above_hull_meV_per_atom": 43, "magnetic_order": "ferromagnetic", "kind_of_order_is_decided_in_this_method": false}, "notes_on_the_results": {"notes": ["The highest energy at which Ba 5p holds most of the states is −9.76 eV, and the next band begins 2.20 eV above that.", "The remaining notes are on the crystal's structure and ground state.", "The magnetic order is undecided, since the lowest states are too close to rank with confidence.", "The electrons with a U may settle in several states, and this is the lowest that a search found in this cell."]}, "run_times": {"this_property": ["Our DFT code, r²SCAN+U single point with density of states, 2 runs (28 atoms, 80 k-points, 560-point k-mesh for the density of states, spin-polarised): 4.4 to 6.2 min each on 16 vCPUs (AMD EPYC).", "Of these, the runs added for the analysis of the shells (methods run: r²SCAN+U) used 71 vCPU-minutes.", "Of these, the runs added for the analysis of the band edges (methods run: r²SCAN+U) used 99 vCPU-minutes.", "A calculation may also rest on runs that weren't added for it."]}}